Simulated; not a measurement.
{"subject": "A step of wet etching: the Zn–O bond of Zn(OH)(H₂O)₂–OIn(OH)₂(H₂O), attacked in water by H₃PO₄, with 3 further water molecules", "context": "The cluster is a free molecule that stands for one site of an oxide of In, Ga, Zn or Sn, such as IGZO or ITO, with no lattice to hold it. A metal starts with at most four neighbours here, fewer than it has in many solids, and so may react far more easily than its film. Its levels include its uptake of water, which is taken to be fast, so they aren't like for like with a nonmetal's. It can take up only the case's own few waters, which it shares with any second metal, so it may still have too few. The etchant is met in hot phosphoric acid. Clusters and etchants are crossed systematically, so this needn't be a workable etch, and one step's rate isn't a film's etch rate.", "cluster_smiles": "[OH][In]([OH])(<-[OH2])[O:2][Zn:1]([OH])(<-[OH2])<-[OH2]", "etchant_smiles": "[OH:3]P(O)(O)=O", "numbered_atoms": "1 is the centre, 2 leaves it, and 3 or an atom like it attacks. Protons on N, O, S and halogens are free to move, so the names are of the starting forms.", "total_charge": 0, "method": {"search": "A learned potential (OrbMol-v2), with a correction for the solvent that we fitted to DFT, searched at random for the complexes, intermediates and saddles, with protons passing directly or by way of the other molecules. It kept only paths on which the named etchant breaks the named bond, though a water may bind the centre too, and which leave the cluster's other bonds whole. So an attack by another of the molecules, on another bond or on a capping group may be faster. It also left out structures with a further bridge to a metal, which can be much lower. Most of that search ran on a quicker network that we taught to copy the potential, which then refined the lowest. A second search tried more of the waters on each metal, and other ways of sharing them and their protons, at the minima and saddles of the likelier paths, and a third did so again at those that then seemed to decide the barrier. DFT converged those that seemed clearly lower, and ωB97M-V chose among them. B3LYP-D4 binds each of a metal's ligands about 10 kJ/mol more weakly than ωB97M-V. That, and its liking for H₃O⁺, were then allowed for in choosing those forms, the paths and the side wells. All structures are closed shells, so no path by way of radicals, or of the solid's own electrons and holes, was searched.", "structures_and_vibrations": "B3LYP-D4 in PySCF, in a C-PCM continuum of water with SMD's radii (but at least 2 Å for metals), then converged the lowest candidates, followed each saddle downhill to both its ends by relaxations in short steps, and gave the vibrations, by differences of its forces. Its basis is def2-SVP on H to F, and def2-TZVP on heavier atoms without the main groups' f functions, with diffuse functions on N, chalcogens and halogens. Every structure, vibration and energy here is from DFT or beyond. ", "energies": "Final energies are single points by PySCF, in the def2-TZVPD basis with density fitting, in SMD's continuum of water at 25 °C, with SMD18's radii for Br and I and at least 2 Å for each metal. Elements past Kr have def2's scalar-relativistic core potentials, and there is no other relativity, no spin–orbit coupling and no counterpoise correction. The second continuum is C-PCM, with 1.2 times the van der Waals radii (1.32 Å for H, and at least 2.4 Å for metals) and no surface tensions. The values in a vacuum are on the same structures. There most ions with two or more negative charges don't bind their last electrons, which only the basis holds in. CCSD(T) is a composite estimate of its basis limit in a vacuum, with ωB97M-V's solvation energy added: Hartree–Fock in quadruple zeta, MP2's correlation extrapolated from triple and quadruple zeta (both by PySCF), and Psi4's DLPNO-CCSD(T) less its local MP2 in triple zeta, with its normal cut-offs, but for a tight one on pairs and looser ones on triples. The bases are jun-cc-pV(n+d)Z for H, B to F and Al to Cl, cc-pwCVnZ for the d block, and aug-cc-pwCVnZ less its highest diffuse shell for the heavier p block, with core potentials from Cu on. The d block's outer cores and the heavier p block's d shells are correlated, and other cores are frozen. On 14 small reactions of ours, the local approximation was 0.014 eV (0.6% of their mean size) from canonical CCSD(T) on average, and at most 0.04 eV (3%), and bound every complex a little too weakly.", "charges_and_bond_orders": "Charges, Wiberg's bond orders (both in intrinsic atomic orbitals) and frontier levels are ωB97M-V's in SMD. Atoms are numbered by their lines in that point's own structure, and angles are in degrees.", "free_energies": "A free energy adds to each method's energy the zero-point and thermal terms of a rigid rotor and harmonic oscillator, with Grimme's free-rotor entropy for soft modes, at 1 mol/L. Each state is the lowest arrangement that was found for it, with no symmetry number or entropy of conformers, so values are for one bond. Changes of conformer and of hydrogen bonds, the moves of protons away from an intermediate's centre or within the reactants' and products' complexes, and a metal's uptake of water are all taken to be fast.", "barriers_and_rates": "The barrier is the largest rise in free energy along the path, from the separate reactants, their complex, or any intermediate that is reached before that rise's top. B3LYP-D4, with estimated thermal terms, judges which minima off the path are so reached. But where such a minimum seemed deep enough to raise the barrier, and its way in lay within about 30 kJ/mol of that top, ωB97M-V at 25 °C settles it for all methods. Every method's barrier is along the path that is lowest by ωB97M-V, which needn't be its own lowest. Rates are Eyring's, with no tunnelling or recrossing. The continuum is that of pure water at 25 °C at every temperature, which is a rough stand-in for a hot or concentrated bath, and its own entropy is counted in the energy. Bringing molecules together costs a gas's entropy here, so a barrier from the separate reactants probably grows too fast with temperature, by roughly 15 kJ/mol in 100 K, and these rates give no reliable activation energy."}, "known_errors": "These calculations missed their check against measurements, in every method. On 31 measured rates of molecules in water, ωB97M-V's barriers are 13 kJ/mol (17%) off on average, which is over a hundredfold in rate. It orders 49 of 53 clearly different pairs of molecules' rates rightly, but its differences are about as far off as the measured ones are large. Against 19 etch rates of Si, Ge and their compounds, each taken as one site's barrier, it's 27 kJ/mol (30%) off, and orders only 16 of 21 clear pairs rightly, so it doesn't predict selectivities. Its 22 activation energies are 30 kJ/mol (51%) too low on average. No molecule tested an oxidation, fluoride's attack on Si, or any bond of Si or Ge but Si–O, and nothing tested HfO₂, ZrO₂, a low-k film or any III–V compound but AlN. For metals, ωB97M-V's barriers are 15 kJ/mol (29%) too low on average for eight exchanges on dissolved Al and Ga. Against nine etch rates of metals' oxides they are 44 (54%) too low, and order only 8 of 14 clear pairs rightly. In our own tests, three new searches in place of the one, with an earlier and less thorough way of following them up, moved 102 barriers by 4 kJ/mol (6%) on average, 13 of them by over 10, and by at most 26. Converging and vibrating the structures again in a triple-zeta basis on every atom moved 21 smaller cases' barriers by 1.2 kJ/mol (1.4%) on average, and by at most 4. The forces leave out the grid's response. Adding it, on a finer grid, moved 34 structures' free energies by 0.3 kJ/mol on average (0.4% of a typical barrier), and by at most 3.", "separate_reactants": {"about": "The zero of every level is the cluster alone at 1 mol/L, and the etchant together with its waters at 1 mol/L, each in the continuum. The cluster's form has OH(In) and OH(In)(Zn) in place of the named form's O(In)(Zn) and OH₂(In), since none was found that is clearly lower by ωB97M-V. Its metal has taken up no more water there, so the other levels include any that it then binds.", "cluster": {"centre": "Zn2", "centre's_charge": 1.56, "centre's_neighbours": [{"atoms": "Zn2–O5", "group": "OH(In), which leaves", "length_ang": 1.995, "bond_order": 0.16, "charge": -1.03, "hydrogen_bonds_accepted": 0}, {"atoms": "Zn2–O1", "group": "OH", "length_ang": 1.892, "bond_order": 0.28, "charge": -1.2, "hydrogen_bonds_accepted": 0, "angle_from_the_leaving_atom": 127}, {"atoms": "Zn2–O3", "group": "OH₂", "length_ang": 2.065, "bond_order": 0.12, "charge": -0.85, "hydrogen_bonds_accepted": 0, "angle_from_the_leaving_atom": 99}, {"atoms": "Zn2–O4", "group": "OH₂", "length_ang": 2.064, "bond_order": 0.12, "charge": -0.85, "hydrogen_bonds_accepted": 0, "angle_from_the_leaving_atom": 97}], "highest_filled_eV": -10.295, "lowest_empty_eV": 0.027}, "etchant_with_its_waters": {"molecules": "H₃PO₄ + 3 H₂O", "highest_filled_eV": -11.023, "imaginary_modes_counted_as_real_per_cm": ["14i"]}}, "mechanism": "binding first: the metal takes a new group, beside its waters or in place of one, and the bond breaks afterwards", "lowest_path_found": [{"point": "the reactants' complex", "molecules": "InZnH₁₇O₁₀²⁺ + HPO₄²⁻", "free_energy_at_25_C_kJ_per_mol": {"ωB97M-V": -73.4, "PBE0-D3(BJ)": -63.7, "r²SCAN-D4": -83.9, "LC-ωPBE-D3(BJ)": -67.0, "ωB97M-V in C-PCM": -76.9}, "energy_without_thermal_terms_by_ωB97M-V_kJ_per_mol": -150.8, "centre": "Zn6", "centre's_charge": 1.57, "centre's_neighbours": [{"atoms": "Zn6–O5", "group": "OH(In), which leaves", "length_ang": 1.973, "bond_order": 0.17, "charge": -1.03, "hydrogen_bonds_accepted": 0}, {"atoms": "Zn6–O7", "group": "OH₂", "length_ang": 2.087, "bond_order": 0.13, "charge": -0.84, "hydrogen_bonds_accepted": 0, "angle_from_the_leaving_atom": 105}, {"atoms": "Zn6–O8", "group": "OH₂", "length_ang": 2.066, "bond_order": 0.14, "charge": -0.86, "hydrogen_bonds_accepted": 0, "angle_from_the_leaving_atom": 102}, {"atoms": "Zn6–O9", "group": "OH₂", "length_ang": 2.112, "bond_order": 0.12, "charge": -0.83, "hydrogen_bonds_accepted": 0, "angle_from_the_leaving_atom": 107}, {"atoms": "Zn6–O17", "group": "OH₂", "length_ang": 2.142, "bond_order": 0.11, "charge": -0.8, "hydrogen_bonds_accepted": 0, "angle_from_the_leaving_atom": 107}]}, {"point": "saddle 1", "what": "Between the two ends of its descents, Zn6–O13 forms.", "unstable_mode_per_cm": "75i", "that_mode_mostly_changes": ["Zn6–O13"], "free_energy_at_25_C_kJ_per_mol": {"ωB97M-V": -65.9, "PBE0-D3(BJ)": -51.6, "r²SCAN-D4": -74.4, "LC-ωPBE-D3(BJ)": -57.1, "ωB97M-V in C-PCM": -71.6}, "energy_without_thermal_terms_by_ωB97M-V_kJ_per_mol": -141.1, "centre": "Zn6", "centre's_charge": 1.57, "centre's_neighbours": [{"atoms": "Zn6–O5", "group": "OH(In), which leaves", "length_ang": 1.991, "bond_order": 0.17, "charge": -1.01, "hydrogen_bonds_accepted": 0}, {"atoms": "Zn6–O8", "group": "OH₂", "length_ang": 2.115, "bond_order": 0.12, "charge": -0.85, "hydrogen_bonds_accepted": 0, "angle_from_the_leaving_atom": 93}, {"atoms": "Zn6–O9", "group": "OH₂", "length_ang": 2.091, "bond_order": 0.12, "charge": -0.85, "hydrogen_bonds_accepted": 0, "angle_from_the_leaving_atom": 94}, {"atoms": "Zn6–O13", "group": "O(P)", "length_ang": 2.63, "bond_order": 0.03, "charge": -1.05, "hydrogen_bonds_accepted": 2, "angle_from_the_leaving_atom": 86}, {"atoms": "Zn6–O16", "group": "OH₂", "length_ang": 2.142, "bond_order": 0.12, "charge": -0.82, "hydrogen_bonds_accepted": 0, "angle_from_the_leaving_atom": 151}, {"atoms": "Zn6–O17", "group": "OH₂", "length_ang": 2.13, "bond_order": 0.1, "charge": -0.81, "hydrogen_bonds_accepted": 0, "angle_from_the_leaving_atom": 108}]}, {"point": "intermediate 1", "what": "an intermediate with the bond whole, and a new group other than water on the metal", "molecules": "InZnH₁₆PO₁₃ + H₂O", "free_energy_at_25_C_kJ_per_mol": {"ωB97M-V": -87.0, "PBE0-D3(BJ)": -72.8, "r²SCAN-D4": -94.9, "LC-ωPBE-D3(BJ)": -77.2, "ωB97M-V in C-PCM": -94.5}, "energy_without_thermal_terms_by_ωB97M-V_kJ_per_mol": -173.8, "centre": "Zn6", "centre's_charge": 1.57, "centre's_neighbours": [{"atoms": "Zn6–O5", "group": "OH(In), which leaves", "length_ang": 2.002, "bond_order": 0.16, "charge": -1.01, "hydrogen_bonds_accepted": 0}, {"atoms": "Zn6–O7", "group": "OH₂", "length_ang": 2.133, "bond_order": 0.11, "charge": -0.84, "hydrogen_bonds_accepted": 0, "angle_from_the_leaving_atom": 87}, {"atoms": "Zn6–O9", "group": "OH₂", "length_ang": 2.084, "bond_order": 0.12, "charge": -0.8, "hydrogen_bonds_accepted": 0, "angle_from_the_leaving_atom": 124}, {"atoms": "Zn6–O14", "group": "O(P)", "length_ang": 2.05, "bond_order": 0.14, "charge": -1.17, "hydrogen_bonds_accepted": 0, "angle_from_the_leaving_atom": 94}, {"atoms": "Zn6–O15", "group": "OH₂", "length_ang": 2.079, "bond_order": 0.13, "charge": -0.85, "hydrogen_bonds_accepted": 0, "angle_from_the_leaving_atom": 122}]}, {"point": "saddle 2", "what": "Between the two ends of its descents, Zn6–O5 breaks and H21 moves from O8 to O17.", "unstable_mode_per_cm": "79i", "that_mode_mostly_changes": ["O5–Zn6"], "free_energy_at_25_C_kJ_per_mol": {"ωB97M-V": -54.4, "PBE0-D3(BJ)": -38.6, "r²SCAN-D4": -65.1, "LC-ωPBE-D3(BJ)": -44.0, "ωB97M-V in C-PCM": -60.3}, "energy_without_thermal_terms_by_ωB97M-V_kJ_per_mol": -129.1, "centre": "Zn6", "centre's_charge": 1.55, "centre's_neighbours": [{"atoms": "Zn6–O5", "group": "OH(In), which leaves", "length_ang": 2.563, "bond_order": 0.04, "charge": -0.95, "hydrogen_bonds_accepted": 1}, {"atoms": "Zn6–O7", "group": "OH₂", "length_ang": 2.228, "bond_order": 0.08, "charge": -0.83, "hydrogen_bonds_accepted": 0, "angle_from_the_leaving_atom": 65}, {"atoms": "Zn6–O8", "group": "OH", "length_ang": 1.965, "bond_order": 0.21, "charge": -1.02, "hydrogen_bonds_accepted": 1, "angle_from_the_leaving_atom": 86}, {"atoms": "Zn6–O9", "group": "OH₂", "length_ang": 2.165, "bond_order": 0.09, "charge": -0.81, "hydrogen_bonds_accepted": 0, "angle_from_the_leaving_atom": 151}, {"atoms": "Zn6–O10", "group": "O(P)", "length_ang": 1.994, "bond_order": 0.17, "charge": -1.16, "hydrogen_bonds_accepted": 0, "angle_from_the_leaving_atom": 81}, {"atoms": "Zn6–O15", "group": "OH₂", "length_ang": 2.255, "bond_order": 0.09, "charge": -0.82, "hydrogen_bonds_accepted": 0, "angle_from_the_leaving_atom": 121}], "other_changing_bonds": [{"atoms": "O8–H21", "length_ang": 1.387, "bond_order": 0.28}, {"atoms": "O17–H21", "length_ang": 1.084, "bond_order": 0.56}]}, {"point": "the products' complex", "molecules": "ZnH₆PO₇⁻ + InH₈O₅⁺ + 2 H₂O", "free_energy_at_25_C_kJ_per_mol": {"ωB97M-V": -57.0, "PBE0-D3(BJ)": -62.0, "r²SCAN-D4": -70.4, "LC-ωPBE-D3(BJ)": -59.2, "ωB97M-V in C-PCM": -52.3}, "energy_without_thermal_terms_by_ωB97M-V_kJ_per_mol": -141.4, "centre": "Zn6", "centre's_charge": 1.56, "centre's_neighbours": [{"atoms": "Zn6–O5", "group": "OH₂(In), which leaves", "length_ang": 3.903, "bond_order": 0, "charge": -0.76, "hydrogen_bonds_accepted": 0}, {"atoms": "Zn6–O7", "group": "OH₂", "length_ang": 2.022, "bond_order": 0.15, "charge": -0.88, "hydrogen_bonds_accepted": 0}, {"atoms": "Zn6–O8", "group": "OH", "length_ang": 1.923, "bond_order": 0.23, "charge": -1.01, "hydrogen_bonds_accepted": 2}, {"atoms": "Zn6–O9", "group": "OH₂", "length_ang": 2.069, "bond_order": 0.12, "charge": -0.81, "hydrogen_bonds_accepted": 0}, {"atoms": "Zn6–O12", "group": "O(P)", "length_ang": 1.955, "bond_order": 0.17, "charge": -1.17, "hydrogen_bonds_accepted": 0}]}], "barrier": {"at_25_C_kJ_per_mol": {"ωB97M-V": 32.6, "PBE0-D3(BJ)": 34.2, "r²SCAN-D4": 29.7, "LC-ωPBE-D3(BJ)": 33.2, "ωB97M-V in C-PCM": 42.1}, "range_over_the_methods_kJ_per_mol": 12.4, "that_range_as_percent_of_ωB97M-V's_barrier": 38, "by_ωB97M-V_it_runs": "from intermediate 1 to saddle 2", "its_parts_by_ωB97M-V_kJ_per_mol": {"energy_in_a_vacuum": 59.4, "the_continuum": -14.6, "zero_point_energy": -10.4, "thermal_enthalpy": 0.9, "minus_T_times_entropy": -2.6}, "the_same_rise_by_the_structures'_B3LYP-D4_kJ_per_mol": 41.5}, "rates": [{"celsius": 25, "barrier_by_ωB97M-V_kJ_per_mol": 32.6, "log10_of_the_rate_per_second_with_1_mol_per_L_of_etchant": {"ωB97M-V": 7.1, "PBE0-D3(BJ)": 6.8, "r²SCAN-D4": 7.6, "LC-ωPBE-D3(BJ)": 7.0, "ωB97M-V in C-PCM": 5.4}}, {"celsius": 80, "barrier_by_ωB97M-V_kJ_per_mol": 32.4, "log10_of_the_rate_per_second_with_1_mol_per_L_of_etchant": {"ωB97M-V": 8.1, "PBE0-D3(BJ)": 7.8, "r²SCAN-D4": 8.5, "LC-ωPBE-D3(BJ)": 8.0, "ωB97M-V in C-PCM": 6.5}}, {"celsius": 160, "barrier_by_ωB97M-V_kJ_per_mol": 32.2, "log10_of_the_rate_per_second_with_1_mol_per_L_of_etchant": {"ωB97M-V": 9.1, "PBE0-D3(BJ)": 8.9, "r²SCAN-D4": 9.4, "LC-ωPBE-D3(BJ)": 9.0, "ωB97M-V in C-PCM": 7.6}}], "another_path": {"mechanism": "binding first: the metal takes a new group, beside its waters or in place of one, and the bond breaks afterwards", "points": ["the reactants' complex", "saddle 1", "intermediate 1", {"point": "saddle 3", "what": "Between the two ends of its descents, H34 moves from O13 to O5.", "unstable_mode_per_cm": "802i", "that_mode_mostly_changes": ["O5–H34", "O13–H34"], "free_energy_at_25_C_kJ_per_mol": {"ωB97M-V": -62.3, "PBE0-D3(BJ)": -52.3, "r²SCAN-D4": -74.7, "LC-ωPBE-D3(BJ)": -53.0, "ωB97M-V in C-PCM": -71.5}, "energy_without_thermal_terms_by_ωB97M-V_kJ_per_mol": -138.9, "note": "By ωB97M-V, with the thermal terms, it lies under a neighbouring minimum, and so is no barrier from that side.", "centre": "Zn6", "centre's_charge": 1.56, "centre's_neighbours": [{"atoms": "Zn6–O5", "group": "OH(In), which leaves", "length_ang": 2.272, "bond_order": 0.08, "charge": -0.85, "hydrogen_bonds_accepted": 1}, {"atoms": "Zn6–O7", "group": "OH₂", "length_ang": 2.119, "bond_order": 0.12, "charge": -0.85, "hydrogen_bonds_accepted": 0, "angle_from_the_leaving_atom": 93}, {"atoms": "Zn6–O8", "group": "OH₂", "length_ang": 2.161, "bond_order": 0.1, "charge": -0.8, "hydrogen_bonds_accepted": 0, "angle_from_the_leaving_atom": 174}, {"atoms": "Zn6–O9", "group": "OH₂", "length_ang": 2.122, "bond_order": 0.12, "charge": -0.83, "hydrogen_bonds_accepted": 0, "angle_from_the_leaving_atom": 90}, {"atoms": "Zn6–O12", "group": "O(P)", "length_ang": 2.066, "bond_order": 0.14, "charge": -1.15, "hydrogen_bonds_accepted": 0, "angle_from_the_leaving_atom": 89}, {"atoms": "Zn6–O15", "group": "OH₂", "length_ang": 2.151, "bond_order": 0.11, "charge": -0.81, "hydrogen_bonds_accepted": 0, "angle_from_the_leaving_atom": 86}], "other_changing_bonds": [{"atoms": "O5–H34", "length_ang": 1.212, "bond_order": 0.41}, {"atoms": "O13–H34", "length_ang": 1.209, "bond_order": 0.42}]}, {"point": "intermediate 2", "what": "an intermediate with the bond whole, and a new group other than water on the metal", "molecules": "InZnH₁₆PO₁₃ + H₂O", "free_energy_at_25_C_kJ_per_mol": {"ωB97M-V": -56.2, "PBE0-D3(BJ)": -45.5, "r²SCAN-D4": -64.6, "LC-ωPBE-D3(BJ)": -46.3, "ωB97M-V in C-PCM": -56.8}, "energy_without_thermal_terms_by_ωB97M-V_kJ_per_mol": -142.5, "centre": "Zn6", "centre's_charge": 1.57, "centre's_neighbours": [{"atoms": "Zn6–O5", "group": "OH₂(In), which leaves", "length_ang": 2.513, "bond_order": 0.04, "charge": -0.76, "hydrogen_bonds_accepted": 0}, {"atoms": "Zn6–O7", "group": "OH₂", "length_ang": 2.095, "bond_order": 0.13, "charge": -0.86, "hydrogen_bonds_accepted": 0, "angle_from_the_leaving_atom": 91}, {"atoms": "Zn6–O8", "group": "OH₂", "length_ang": 2.135, "bond_order": 0.1, "charge": -0.81, "hydrogen_bonds_accepted": 0, "angle_from_the_leaving_atom": 173}, {"atoms": "Zn6–O9", "group": "OH₂", "length_ang": 2.105, "bond_order": 0.12, "charge": -0.83, "hydrogen_bonds_accepted": 0, "angle_from_the_leaving_atom": 87}, {"atoms": "Zn6–O12", "group": "O(P)", "length_ang": 2.025, "bond_order": 0.16, "charge": -1.16, "hydrogen_bonds_accepted": 0, "angle_from_the_leaving_atom": 85}, {"atoms": "Zn6–O15", "group": "OH₂", "length_ang": 2.142, "bond_order": 0.11, "charge": -0.81, "hydrogen_bonds_accepted": 0, "angle_from_the_leaving_atom": 83}]}, {"point": "saddle 4", "what": "Between the two ends of its descents, Zn6–O5 breaks.", "unstable_mode_per_cm": "121i", "that_mode_mostly_changes": ["O5–Zn6"], "free_energy_at_25_C_kJ_per_mol": {"ωB97M-V": -51.7, "PBE0-D3(BJ)": -44.6, "r²SCAN-D4": -61.3, "LC-ωPBE-D3(BJ)": -45.6, "ωB97M-V in C-PCM": -53.1}, "energy_without_thermal_terms_by_ωB97M-V_kJ_per_mol": -132.6, "centre": "Zn6", "centre's_charge": 1.57, "centre's_neighbours": [{"atoms": "Zn6–O5", "group": "OH₂(In), which leaves", "length_ang": 3.011, "bond_order": 0, "charge": -0.74, "hydrogen_bonds_accepted": 0}, {"atoms": "Zn6–O3", "group": "OH₂", "length_ang": 2.087, "bond_order": 0.13, "charge": -0.86, "hydrogen_bonds_accepted": 0, "angle_from_the_leaving_atom": 88}, {"atoms": "Zn6–O7", "group": "OH₂", "length_ang": 2.1, "bond_order": 0.11, "charge": -0.81, "hydrogen_bonds_accepted": 0, "angle_from_the_leaving_atom": 169}, {"atoms": "Zn6–O8", "group": "OH₂", "length_ang": 2.075, "bond_order": 0.14, "charge": -0.85, "hydrogen_bonds_accepted": 0, "angle_from_the_leaving_atom": 84}, {"atoms": "Zn6–O9", "group": "OH₂", "length_ang": 2.125, "bond_order": 0.12, "charge": -0.83, "hydrogen_bonds_accepted": 0, "angle_from_the_leaving_atom": 72}, {"atoms": "Zn6–O12", "group": "O(P)", "length_ang": 2.017, "bond_order": 0.16, "charge": -1.16, "hydrogen_bonds_accepted": 0, "angle_from_the_leaving_atom": 85}], "other_imaginary_modes_counted_as_real_per_cm": ["48i"]}, "the products' complex"], "barrier_at_25_C_kJ_per_mol": {"ωB97M-V": 35.3, "PBE0-D3(BJ)": 28.2, "r²SCAN-D4": 33.6, "LC-ωPBE-D3(BJ)": 31.5, "ωB97M-V in C-PCM": 42.1}}, "net_reaction": {"about": "That bond's reaction with the neutral reagent, between separate molecules in the continuum with no explicit water, each at 1 mol/L but for water, which is pure. The form of [OH][Zn](<-[OH2])(<-[OH2])[O][In]([OH])([OH])<-[OH2] that is used has OH(In) and OH(In)(Zn) in place of the named form's O(In)(Zn) and OH₂(In), since none was found that is clearly lower by ωB97M-V. The form of O=P(O)(O)[O][Zn]([OH])(<-[OH2])<-[OH2] that is used has O(P) and OH₂(Zn) in place of the named form's OH(P) and OH(Zn), since none was found that is clearly lower by ωB97M-V. Against eight measured equilibria, ωB97M-V's net reactions are 28 kJ/mol (109%) too favourable for the four in which HF replaces a borate's OH, and 6 (47%) off on average for the rest.", "smiles": "O=P(O)(O)O + [OH][Zn](<-[OH2])(<-[OH2])[O][In]([OH])([OH])<-[OH2] >> O=P(O)(O)[O][Zn]([OH])(<-[OH2])<-[OH2] + [OH][In]([OH])([OH])<-[OH2]", "free_energy_at_25_C_kJ_per_mol": {"ωB97M-V": -14.2, "PBE0-D3(BJ)": -11.7, "r²SCAN-D4": -7.5, "LC-ωPBE-D3(BJ)": -15.5, "CCSD(T)": -15.4, "ωB97M-V in C-PCM": 21.3}, "energy_without_thermal_terms_by_ωB97M-V_kJ_per_mol": -4.4}, "other_saddles_or_held_points": {"about": "These are the structures' own B3LYP-D4 energies, with no thermal terms, above the reactants' complex. None is on the paths above.", "list": [{"between": ["the reactants' complex", "intermediate 2"], "is_a_saddle": true, "energy_kJ_per_mol": 41.7, "changing_bonds_ang": ["Zn–O 2.65"]}]}, "starts_in_the_search": 10429, "series": ["Zn(OH)(H₂O)₂ bound to a metal through O, in which what changes is the group that leaves", "Zn(OH)(H₂O)₂–OIn(OH)₂(H₂O) with each etchant"], "structures_ang": {"the separate cluster": ["O -0.963 1.696 3.061", "Zn -0.475 0.694 1.532", "O 1.407 -0.132 1.733", "O -1.546 -1.022 1.121", "O -0.326 1.356 -0.344", "In 0.447 -0.054 -1.745", "O 0.834 0.687 -3.608", "O 2.078 -0.802 -0.687", "O -1.106 -1.399 -1.400", "H -1.782 2.187 2.902", "H 1.758 -0.433 0.825", "H 1.451 -0.904 2.319", "H 0.118 2.216 -0.406", "H -2.498 -0.946 1.291", "H -0.008 0.839 -4.066", "H 2.913 -0.426 -1.006", "H -1.442 -1.255 0.132", "H -0.860 -2.301 -1.656"], "the reactants' complex": ["O 0.461 -1.177 2.702", "In -1.189 -0.348 1.641", "O -0.235 1.711 1.667", "O -2.487 0.006 3.238", "O -0.368 -0.816 -0.281", "Zn 1.558 -0.960 -0.684", "O 1.722 -0.422 -2.694", "O 2.332 -1.676 1.093", "O 2.416 0.933 -0.315", "O 0.386 2.566 -0.702", "P -0.395 2.263 -1.991", "O -1.545 1.286 -1.777", "O 0.538 1.852 -3.122", "O -1.144 3.643 -2.429", "O -2.808 0.722 0.403", "O -2.288 -2.396 1.330", "O 1.896 -2.949 -1.402", "H 0.189 -1.947 3.223", "H 0.614 1.716 2.137", "H -2.044 -0.244 4.062", "H 1.750 -3.629 -0.724", "H -0.036 2.060 0.735", "H 3.128 -1.209 1.390", "H 1.598 -1.497 1.812", "H 2.661 1.033 0.619", "H 1.696 1.619 -0.478", "H 1.331 -1.066 -3.304", "H 1.268 0.465 -2.894", "H -3.212 -2.387 1.631", "H -3.162 1.497 0.867", "H -2.379 1.065 -0.448", "H -0.523 4.372 -2.595", "H -2.322 -2.655 0.394", "H -0.774 -0.208 -0.935", "H 1.362 -3.223 -2.166"], "saddle 1": ["O 2.191 -0.464 2.159", "In 0.097 -0.830 2.057", "O -0.339 1.378 1.724", "O -0.303 -0.773 4.105", "O 0.380 -1.185 -0.037", "Zn 1.139 0.119 -1.335", "O 0.308 -3.161 2.232", "O 0.002 -0.666 -2.936", "O 2.444 0.973 0.059", "O -3.089 0.471 -0.063", "P -2.345 1.164 -1.188", "O -2.302 0.396 -2.501", "O -0.936 1.631 -0.768", "O -3.232 2.513 -1.438", "O -2.094 -1.241 1.579", "O 1.118 2.039 -2.286", "O 2.835 -0.794 -2.244", "H 2.422 -0.024 2.991", "H -0.608 1.530 0.754", "H -1.260 -0.753 4.253", "H 3.606 -0.870 -1.658", "H -1.085 1.684 2.262", "H -0.928 -0.266 -2.837", "H 0.329 -0.372 -3.800", "H 2.403 0.456 0.948", "H 2.226 1.893 0.270", "H 0.940 -3.529 1.593", "H 0.626 -3.446 3.104", "H 0.224 2.200 -1.879", "H -2.656 -1.213 2.370", "H -2.480 -0.555 0.929", "H -2.899 3.050 -2.175", "H 0.969 1.980 -3.243", "H -0.382 -1.642 -0.420", "H 2.677 -1.691 -2.583"], "intermediate 1": ["O -0.788 1.797 1.653", "In -1.622 -0.084 1.027", "O -3.659 0.840 0.331", "O -2.749 -0.596 2.705", "O -1.002 0.430 -0.954", "Zn 0.902 0.892 -1.363", "O 0.536 2.748 -0.377", "O 0.220 -1.193 1.725", "O 1.508 1.984 -3.032", "O 1.976 -3.284 -2.492", "P 1.106 -2.206 -1.637", "O 1.713 -2.121 -0.232", "O -0.298 -2.778 -1.667", "O 1.253 -0.860 -2.366", "O 2.457 0.456 -0.055", "O -2.138 -2.094 0.039", "O 1.597 1.071 2.455", "H 0.822 -0.544 2.155", "H -3.709 0.949 -0.633", "H -0.005 2.496 0.442", "H -2.196 -1.119 3.303", "H 1.337 3.181 -0.044", "H 0.756 -1.592 0.971", "H -1.269 -0.264 -1.574", "H 2.268 0.757 0.868", "H 1.038 2.820 -3.188", "H 2.911 -3.032 -2.575", "H 1.469 1.496 -3.871", "H 1.969 1.462 3.259", "H 2.384 -0.536 -0.028", "H -1.405 2.322 2.184", "H -1.407 -2.393 -0.600", "H -2.232 -2.800 0.698", "H -4.437 0.310 0.573", "H 0.696 1.487 2.297"], "saddle 2": ["O 0.731 -0.163 -3.090", "In -0.914 -1.002 -1.734", "O -2.287 -1.097 -3.282", "O -1.350 1.182 -1.290", "O 0.560 -1.275 -0.280", "Zn 0.304 0.141 1.841", "O 1.281 -1.839 2.145", "O -1.499 -0.629 1.967", "O 0.740 0.543 3.923", "O 1.952 0.980 1.095", "P 2.056 1.687 -0.267", "O 0.788 2.496 -0.555", "O 3.298 2.726 -0.143", "O 2.469 0.762 -1.395", "O -0.553 2.225 1.766", "O -0.422 -3.176 -2.416", "O -2.319 -1.633 -0.134", "H 0.406 0.524 -3.693", "H -2.712 -0.232 -3.378", "H -0.513 1.692 -1.037", "H -2.006 -1.180 0.799", "H 0.706 -2.441 2.642", "H 3.180 3.383 0.562", "H -2.130 0.031 2.286", "H 0.873 1.488 4.105", "H 1.551 0.108 4.233", "H 1.054 -1.978 1.184", "H -1.947 1.273 -0.530", "H -0.041 -3.718 -1.706", "H -1.511 2.241 1.615", "H -0.142 2.525 0.914", "H 1.428 0.276 -2.499", "H -1.188 -3.676 -2.745", "H 1.392 -0.889 -0.602", "H -3.234 -1.357 -0.301"], "the products' complex": ["O 1.603 -0.276 -2.583", "In 1.591 -1.463 -0.662", "O 0.007 -2.513 -1.514", "O 3.464 -2.296 -0.748", "O 1.838 0.469 0.320", "Zn -1.796 0.731 -1.082", "O -2.105 -1.240 -0.752", "O -0.492 1.201 -2.414", "O -3.621 1.516 -1.659", "O -2.143 1.036 3.195", "P -1.170 0.573 1.986", "O -1.587 1.389 0.747", "O 0.267 0.886 2.385", "O -1.458 -0.914 1.823", "O 1.376 2.631 -1.174", "O 0.806 -2.200 1.286", "O 1.949 -0.968 3.397", "H 2.350 0.341 -2.637", "H 0.079 -2.478 -2.480", "H -1.998 -1.284 0.236", "H 4.004 -1.935 -0.028", "H -1.312 -1.774 -1.107", "H -0.880 1.506 -3.247", "H 0.758 0.306 -2.592", "H 1.707 1.278 -0.257", "H -4.373 1.273 -1.092", "H -2.046 1.973 3.432", "H -3.901 1.312 -2.567", "H 1.661 -1.331 4.248", "H 0.612 2.236 -1.680", "H 0.989 3.320 -0.614", "H -0.089 -1.783 1.468", "H 1.355 -1.890 2.056", "H 1.257 0.619 1.129", "H 1.299 -0.250 3.181"], "saddle 3": ["O 2.002 -0.274 -2.083", "In 1.551 -1.665 -0.498", "O 0.006 -2.654 -1.502", "O 3.357 -2.458 0.086", "O 0.825 0.142 0.481", "Zn -1.180 0.826 -0.339", "O -1.918 -1.151 -0.521", "O -2.989 1.681 -1.154", "O -0.439 0.671 -2.322", "O -2.067 0.114 4.020", "P -1.358 -0.121 2.599", "O -1.916 0.884 1.590", "O 0.162 0.136 2.797", "O -1.634 -1.565 2.226", "O -0.351 2.810 -0.283", "O 0.625 -2.740 1.330", "O 2.224 2.120 -0.962", "H 2.448 -0.676 -2.842", "H 0.087 -2.478 -2.452", "H -1.974 -1.472 0.408", "H 4.054 -2.114 -0.493", "H -1.246 -1.761 -0.962", "H -3.438 2.273 -0.528", "H -3.651 1.007 -1.378", "H 1.427 0.882 0.258", "H 0.508 0.319 -2.344", "H -1.998 1.025 4.352", "H -0.412 1.534 -2.763", "H 2.317 1.278 -1.492", "H -0.371 3.191 0.610", "H 0.605 2.743 -0.521", "H -0.220 -2.328 1.674", "H 1.232 -2.753 2.087", "H 0.613 0.147 1.675", "H 3.118 2.427 -0.754"], "intermediate 2": ["O 1.983 -0.293 -2.060", "In 1.585 -1.727 -0.510", "O 0.001 -2.674 -1.483", "O 3.404 -2.518 0.025", "O 0.955 0.133 0.523", "Zn -1.286 0.841 -0.370", "O -1.917 -1.152 -0.512", "O -3.075 1.679 -1.178", "O -0.449 0.655 -2.293", "O -2.241 0.040 3.933", "P -1.329 -0.117 2.604", "O -1.863 0.892 1.570", "O 0.124 0.171 2.960", "O -1.557 -1.559 2.156", "O -0.385 2.783 -0.314", "O 0.685 -2.710 1.344", "O 2.215 2.073 -0.898", "H 2.399 -0.685 -2.841", "H 0.081 -2.520 -2.437", "H -1.926 -1.451 0.432", "H 4.093 -2.136 -0.539", "H -1.239 -1.750 -0.957", "H -3.322 2.530 -0.778", "H -3.853 1.109 -1.061", "H 1.517 0.905 0.276", "H 0.496 0.293 -2.293", "H -2.186 0.922 4.338", "H -0.402 1.513 -2.742", "H 2.315 1.263 -1.473", "H -0.410 3.170 0.575", "H 0.572 2.702 -0.541", "H -0.170 -2.285 1.672", "H 1.294 -2.687 2.099", "H 0.788 0.151 1.528", "H 3.100 2.439 -0.757"], "saddle 4": ["O -2.724 0.294 1.690", "In -2.104 -1.504 0.745", "O -0.897 0.387 -1.994", "O -2.954 -0.951 -1.085", "O -0.115 -0.749 1.349", "Zn 0.113 1.549 -0.583", "O 0.406 3.364 -1.597", "O -1.719 2.127 0.202", "O 0.981 2.137 1.265", "O 0.979 -1.620 -1.897", "P 2.048 -0.861 -1.114", "O 1.828 0.654 -1.152", "O 3.471 -1.029 -1.866", "O 2.189 -1.385 0.317", "O -2.704 -3.102 1.898", "O -0.785 -2.925 -0.461", "O 3.017 0.557 2.003", "H -3.691 0.356 1.680", "H -1.748 -0.061 -1.683", "H -0.371 3.688 -2.083", "H -3.015 -1.719 -1.673", "H 1.127 3.342 -2.248", "H -1.621 2.916 0.756", "H -2.150 1.416 0.811", "H 0.791 -1.068 1.035", "H 1.233 3.073 1.298", "H -0.282 -0.369 -2.160", "H 1.793 1.618 1.529", "H 2.819 -0.195 1.384", "H -0.295 -3.540 0.107", "H -3.181 -2.771 2.674", "H 3.759 -1.953 -1.945", "H -0.088 -2.444 -1.015", "H -0.006 -0.109 2.067", "H 3.895 0.876 1.744"]}, "run_times": ["search by a learned potential (OrbMol-v2) plus a model of solvation (35 atoms): 912 s on 32 vCPUs (AMD EPYC).", "convergence of saddles, with the descents to their ends, by B3LYP-D4 in C-PCM water, in PySCF, 10 runs (35 atoms): 761 to 4,113 s each on 16 vCPUs (AMD EPYC, Intel Xeon).", "relaxation of the lowest candidates by B3LYP-D4 in C-PCM water, in PySCF, 9 runs (35 atoms): 701 to 1,221 s each on 16 vCPUs (AMD EPYC, Intel Xeon).", "search by a learned potential (OrbMol-v2) plus a model of solvation, 10 runs (16 to 35 atoms): 66 to 1,733 s each on 16 vCPUs (AMD EPYC, Intel Xeon).", "vibrations by B3LYP-D4 in C-PCM water, in PySCF, 20 runs (35 atoms): 863 to 1,607 s each on 32 vCPUs (AMD EPYC, Intel Xeon).", "def2-TZVPD single points in PySCF, in four functionals in SMD water, and in ωB97M-V also in C-PCM and a vacuum, 18 runs (35 atoms): 745 to 2,106 s each on 16 vCPUs (AMD EPYC, Intel Xeon).", "relaxation of the lowest candidates by B3LYP-D4 in C-PCM water, in PySCF, 6 runs (16 to 18 atoms): 119 to 632 s each on 8 vCPUs (AMD EPYC, Intel Xeon).", "vibrations by B3LYP-D4 in C-PCM water, in PySCF, 4 runs (16 to 18 atoms): 212 to 409 s each on 16 vCPUs (AMD EPYC).", "relaxation of the lowest candidates by B3LYP-D4 in C-PCM water, in PySCF, 4 runs (8 to 17 atoms): 66 to 276 s each on 4 vCPUs (AMD EPYC, Intel Xeon).", "def2-TZVPD single points in PySCF, in four functionals in SMD water, and in ωB97M-V also in C-PCM and a vacuum, 6 runs (8 to 18 atoms): 117 to 536 s each on 4 vCPUs (AMD EPYC, Intel Xeon).", "search by a learned potential (OrbMol-v2) plus a model of solvation, 2 runs (8 to 10 atoms): 161 to 211 s each on 4 vCPUs (AMD EPYC).", "vibrations by B3LYP-D4 in C-PCM water, in PySCF, 2 runs (8 to 10 atoms): 79 to 196 s each on 4 vCPUs (AMD EPYC)."]}